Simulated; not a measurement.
{"formula": "MoSe2", "space_group": "R3m", "property": "a calculation that gave no result", "of": {"calculation": "a search for hops in a learned potential", "settings": {"ion": "Se", "by": "interstitial"}}, "method": {"name": "a search for hops in a learned potential, for the crystal as relaxed in r²SCAN+rVV10", "program": "UPET 0.3.1, and the DFT code"}, "caution": "The crystal's structure or ground state is in some doubt; see the notes after the results.", "structure": {"cell": {"a": 3.308, "c": 19.602}, "sites": [["Mo", "3a", 0, 0, 0], ["Se", "3a", 0, 0, 0.2489], ["Se", "3a", 0, 0, 0.4178]], "relaxed_in": "r²SCAN+rVV10", "starting_structure": "a calculated one from the Open Quantum Materials Database"}, "ground_state": {"method": "r²SCAN+rVV10", "program": "dft", "energy_above_hull_meV_per_atom": 0, "magnetic_order": "none"}, "notes_on_the_results": {"notes": ["No barrier is given for interstitial Se, since the learned potential PET-MAD lets the extra Se bond to another, as a neutral atom would and an ion wouldn't, so it may have missed the ion's own hops. So DFT had no sound path to calculate. The search ran in the learned potential PET-MAD, in a supercell of 48 atoms that repeats every 10.1 Å, with the crystal's lattice held. The interstitial and its saddles were then relaxed again in a cell of 192 atoms (16.6 Å), whose energies are given. The potential has no notion of charge. The interstitial can rest in several forms. Form A is at (0.22, 0.44, 0.16), with 2 Se at 2.22 to 2.45 Å. Form B, which is 0.54 eV higher, is at (0.67, 0.33, 0.17), with 4 Mo at 3.46 to 3.85 Å and 6 Se at 2.60 to 2.65 Å. Form C, which is 0.61 eV higher, is at (0.48, 0.24, 0.20), with 1 Mo at 2.60 Å and 1 Se at 2.25 Å. Form D, which is 0.61 eV higher, is a pair of Se atoms 2.25 Å apart that share one Se1 site. Energies are counted from the interstitial's lowest form. The interstitial's lowest hops are one from form A to form A, of 1.12 Å along a, with its saddle at 0.09 eV; one from form A to form B, of 1.66 Å, at 0.61 eV (0.42 in the smaller cell); one from form B to form C, of 0.87 Å, at 0.79 eV (0.40 in the smaller cell); one from form C to form D, of 0.83 Å, at 0.79 eV (0.41 in the smaller cell); one from form B to form D, in which 2 atoms move together, by 0.86 and 0.83 Å, at 0.80 eV (0.42 in the smaller cell). Of 40 candidate hops, 13 were followed to a saddle, and 7 of those proved to be several hops in a row. As the potential relaxes them, without DFT, the hops that it followed to a saddle cross the crystal in the ab plane at 0.61 eV, which fails a check and may be far off. That figure doesn't count as a value. Every barrier, place, length and energy here, but the perfect crystal's, comes from structures that the learned potential relaxed and DFT didn't. The potential's own figures are also in doubt, since the interstitial's forms shift against each other by 0.25 eV between supercells of 48 and 192 atoms. Within one search, any second potential only recalculates the energies, with no atom moved, and its figures aren't given here.", "The remaining notes are on the crystal's structure and ground state.", "At its size, the gap in r²SCAN+rVV10 is typically 20 to 40% too narrow, by our tests, and can be under half the real one."]}, "run_times": {"this_calculation": ["The learned potential PET-MAD, relaxations and nudged elastic bands for an interstitial's hops (49 atoms, at least 13 paths, minima and saddles relaxed again with 193 atoms): 14 min on 16 vCPUs (AMD EPYC)."]}}